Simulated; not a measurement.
{"formula": "ZnFe2AsO4", "space_group": "C2/c", "property": "magnetic ground state among collinear orders", "method": {"name": "r²SCAN+U (U = 2.5 eV on Fe)", "program": "dft", "known_error": "On oxides and halides with a U in our tests, it told rightly whether a magnet has a net moment or is an antiferromagnet in 158 of 184, missed measured ordered moments by 0.3 μB on average, and gave an order to 10 of 11 that really have none. Its competing phases and elements may have used one too. Put on one zero, their energies agreed within 0.13 meV per atom in nine of ten, but about one magnetic run in fifty ended in another state."}, "notes": ["The moments are spins alone, and a site's is that within a sphere whose radius is about 0.4 of its atom's shortest bond.", "A label such as Fe1 counts that element's sites, in the structure's order."], "caution": "Some of these results are doubtful; see the notes after them.", "structure": {"cell": {"a": 8.194, "b": 8.766, "c": 6.037, "beta": 122.92}, "sites": [["Zn", "4c", 0.25, 0.25, 0], ["Fe", "4a", 0, 0, 0], ["Fe", "4d", 0.25, 0.25, 0.5], ["As", "4b", 0, 0.5, 0], ["O", "8f", 0.0366, 0.2588, 0.0343], ["O", "8f", 0.2067, 0.0224, 0.3865]], "relaxed_in": "r²SCAN+U (U = 2.5 eV on Fe)", "starting_structure": "a calculated one from the Alexandria database"}, "values": {"magnetic_order": "antiferromagnetic", "kind_of_order_is_decided_in_this_method": true, "net_moment_μB_per_formula_unit": 0.0, "site_moments_μB": {"Fe1": [3.37, -3.37], "Fe2": [3.42, -3.42]}, "list_of_orders": [{"order": "the ground state's order (spins opposed in none of the Fe1–Fe2 pairs at 3.00 Å, all of the Fe1–Fe1 pairs at 3.03 Å and all of the Fe2–Fe2 pairs at 3.52 Å)", "energy_meV_per_magnetic_atom": -6.8}, {"order": "spins opposed in half of the Fe1–Fe2 pairs at 3.00 Å, all of the Fe1–Fe1 pairs at 3.03 Å and none of the Fe2–Fe2 pairs at 3.52 Å", "energy_meV_per_magnetic_atom": -2.3}, {"order": "spins opposed in none of the Fe1–Fe2 pairs at 3.00 Å, half of the Fe1–Fe1 pairs at 3.03 Å and half of the Fe2–Fe2 pairs at 3.52 Å", "energy_meV_per_magnetic_atom": -2.0}, {"order": "parallel spins", "energy_meV_per_magnetic_atom": 0}, {"order": "spins opposed in all of the Fe1–Fe2 pairs at 3.00 Å, none of the Fe1–Fe1 pairs at 3.03 Å and none of the Fe2–Fe2 pairs at 3.52 Å", "energy_meV_per_magnetic_atom": 9.7}]}, "ground_state": {"method": "r²SCAN+U", "program": "dft", "energy_above_hull_meV_per_atom": 389}, "notes_on_the_results": {"notes": ["By their coarse meshes of k-points, the list's energies can be several meV off.", "Spins are parallel out to 3.00 Å, and opposed in all of the Fe1–Fe1 pairs at 3.02 Å and in all of the Fe1–Fe2 pairs at 3.37 Å. The spins form alternating (001) layers, 2.5 Å apart.", "This is the lowest state found from 15 collinear starts. The list's distances and energies, per Fe, are from rougher runs with fewer k-points, on the structure relaxed from parallel spins. With the two compared states relaxed and with the full k-points, this state lies 8.3 meV per Fe below parallel spins. The list leaves out further states, from −0.9 up.", "The electrons with a U may settle in several states, and this is the lowest that a search found in this cell.", "The crystal comes out as a metal with its U, which suits insulators: a U favours moments, and an order of charges or orbitals that would open a gap can be missed."]}}